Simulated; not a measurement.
{"formula": "CuCrP2S6", "space_group": "P2_1/c", "property": "a calculation that gave no result", "of": {"calculation": "magnetocrystalline anisotropy", "settings": {"functional": "r2SCAN", "self-consistent": false}}, "method": {"name": "magnetocrystalline anisotropy, for the crystal as relaxed in r²SCAN+rVV10", "program": "dft"}, "notes": ["The remaining notes are on the crystal's structure and ground state.", "A measured crystal that otherwise matches it is reported with a distortion to a lower symmetry, which the calculated one lacks.", "Without a U, the gap in r²SCAN+rVV10 of a compound with moments on an open d shell can be several times too narrow.", "r²SCAN+rVV10 can choose the wrong magnetic order, or give one to a crystal that really has none."], "caution": "The crystal's structure or ground state is in some doubt; see the notes after the results.", "structure": {"cell": {"a": 5.935, "b": 10.295, "c": 13.448, "beta": 106.64}, "sites": [["Cu", "4e", 0.1789, 0.2481, 0.1393], ["Cr", "4e", 0.2514, 0.5851, 0.7492], ["P", "4e", 0.2057, 0.5858, 0.1677], ["P", "4e", 0.3115, 0.5786, 0.3359], ["S", "4e", 0.0034, 0.5604, 0.3777], ["S", "4e", 0.0225, 0.5711, 0.8745], ["S", "4e", 0.0228, 0.7477, 0.6298], ["S", "4e", 0.4667, 0.7419, 0.8802], ["S", "4e", 0.4856, 0.5807, 0.6267], ["S", "4e", 0.4903, 0.0719, 0.3695]], "relaxed_in": "r²SCAN+rVV10", "starting_structure": "a measured one from the Crystallography Open Database"}, "ground_state": {"method": "r²SCAN+rVV10", "program": "dft", "energy_above_hull_meV_per_atom": 0, "magnetic_order": "antiferromagnetic", "kind_of_order_is_decided_in_this_method": false}, "notes_on_the_results": {"notes": ["The anisotropy is not settled, since the spins' response to spin–orbit coupling comes out unstable. An unstable response may be the method's fault, or the calculated collinear order may be no minimum.", "The remaining notes are on the crystal's structure and ground state.", "The crystal's relaxation began in space group Pc with 40 atoms in the primitive cell, and ended within 0.03 Å of the higher symmetry of space group P2_1/c.", "The magnetic order is undecided, since the lowest states are too close to rank with confidence.", "The gap depends on the order: in r²SCAN+rVV10 and on the same k-points, another state, with a net moment of 3.0 μB per formula unit, has a gap that is 0.08 eV narrower."]}, "run_times": {"this_calculation": ["r²SCAN single point with force-theorem magnetic anisotropy, stopped by an error, 3 runs (40 atoms, 16 k-points, spin-polarised): 3.9 to 6.3 min each on 16 vCPUs (AMD EPYC), summing to 15 min."]}}